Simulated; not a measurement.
{"film": "amorphous In–Ga–Zn oxide (In:Ga:Zn = 4:1:1)", "defect": "an oxygen vacancy", "series": "Oxygen vacancies in amorphous In–Ga–Zn oxide (In:Ga:Zn = 4:1:1), from site to site", "method": "Plane-wave PAW DFT in our DFT code, at the one k-point (¼, ¼, ¼) and at the film's own fixed lattice. r²SCAN found the structures, with the middle of a smooth cutoff at 330 eV in the searches and then at 540 eV. HSE06, DD-PBE0 and HISS are single points at those structures, at 510 eV. DD-PBE0 has 1/ε∞ = 0.257 of exact exchange, by the film's calculated ε∞, and HISS is a double range-separated hybrid. An even number of electrons was relaxed without spin, and then tested for a lower magnetic state in r²SCAN, but in the hybrids only at saddles with a narrow gap. \"HSE06, relaxed\" is no single point, but has each structure converged again in HSE06. At each charge DFT relaxed starting structures about the site, and for a full shell that stayed there a learned potential proposed more. The lowest form at the site was taken, which needn't be the lowest in the cell. Where hops were searched, it then settled, step by step, into any lower minimum that it reaches with its electrons kept, either over less than 0.2 eV or, if that minimum is no hop away, by a way no higher than its lowest hop. Values are for the settled form unless they say otherwise. A vacancy lies at that O site of the perfect film which is left over when all O are matched to those by the least movement, so it can move while trapped electrons stay on some of the same metals. An ionised one often settles at another site, and its main level then includes that move. Annealing, which wasn't done, would let an ionised one find lower sites and the glass close up further about it, and so raise its levels. A formation energy has the Fermi level at the conduction edge, counts O from ½O₂ and H from ½H₂ at rest, and has Kumagai and Oba's correction for a charge's images. A level (q/q′) is the Fermi level at which those charges tie. Levels are counted from the same method's conduction edge in the perfect cell, with its atoms at rest, so a negative one is in the gap and a positive one in the band. That edge is at Γ, from a 2×2×2 mesh. Electrons that spread over more than a quarter of the atoms are the band's, and give no value. Atoms' shares and charges, lengths and harmonic wavenumbers are r²SCAN's. A free energy adds the ideal gas and three modes for each atom that comes or goes, and no other change in the film's vibrations or edges. To see whether the glass itself had relaxed, each full shell's form was undone, with any missing O put back in the best of up to 25 holes. A form one hop away wasn't, and may include such a gain. It's the end of one of the lowest few hops, and others may end lower. In, Ga and Zn count as bonded to O within 2.65, 2.35 and 2.5 Å, and to H within 2.45, 2.2 and 2.25. A bond to O is broken or made if it passes that by 0.15 Å on both sides. Coordinates are in Å from the O, the vacant site, the H or the middle of two H.", "film's_making": "The film is modelled by 7 cubic, periodic and stoichiometric cells of 174 atoms, with no surface and no hydrogen of their own. A learned potential cooled each from a melt, at 10 K/ps from 1,900 to 700 K, at no pressure. 1 more of this film's cells was dropped for beginning to crystallise. r²SCAN relaxed the cells to zero pressure, though a cube keeps a shear stress of about 1 GPa, and aged them: it put a vacancy (neutral, and +2) or a proton at each O, or a hydride beside each metal atom, relaxed, undid that and relaxed again, and kept any form that was over 0.04 eV lower with no O–O or metal–metal bond. A wider search can still find lower ones. A sputtered or ALD film isn't made so, and its structure may differ.", "known_errors": "At 34 sites r²SCAN's search was repeated with twice the effort and another seed. Of their 60 forms, 49 kept their energy within 0.05 eV. Seven came out lower, by up to 0.4 eV (about 30% of r²SCAN's gap), and four higher, by up to 0.75. Forms in five compositions were relaxed again in cells eight times as large, in r²SCAN at the lower cutoff and with no new search. Some bare vacancies then gave their electrons to the band, and fell by 0.4 to 1.5 eV (30% of r²SCAN's gap or more), so the small cell can hold forms that a film wouldn't. They were all three neutral ones whose filled level lay within 0.3 eV of the conduction edge, three of 13 from there to 0.7, and seven of nine at +1 within 0.6, but none of 13 deeper forms. With electrons kept at the defect, 39 levels moved by 0.05 eV (root mean square; 4% of that gap), and 81 formation energies by 0.06, but 20 others, in which more than five atoms move over 0.5 Å, by 0.18 (15%). At the same structures, 16 r²SCAN levels differed in VASP by 0.04 eV, and 40 formation energies by 0.07 (root mean squares; 3 and 5% of the gap). From each method's conduction edge, 29 levels lay on average 0.57 eV higher in r²SCAN than in the RPA with G₀W₀'s edge, and 0.40 higher in HSE06 (19 and 14% of G₀W₀'s gap). DD-PBE0's and HISS's differed from the RPA's by 2 and 5% of it (root mean squares), though their gaps are 17% wider. Where the ionised vacancy barely stays at its site, how far it settles depends on the search. ", "lab_check": "We found no measured thermodynamic level or formation energy of this defect in an amorphous film, so those and their trends with composition are unchecked. In crystalline ZnO, each method makes the vacancy deep, with no stable +1 charge, as is observed. Its filled level's depth there was 32% (1.0 eV) less than its absorption peak's energy in HSE06, which misses our bar of 0.8 eV, and 9 to 11% less in DD-PBE0 and HISS. With no bar set, 53 neutral vacancies' filled levels in amorphous InGaZnO₄ were compared with the mean optical depths of states in two sorts of transistor, which were put down to vacancies only by comparison with DFT. On average HSE06's were 17 and 31% too shallow, DD-PBE0's 36 and 13% too deep, and HISS's within 15%. HSE06's gap of amorphous InGaZnO₄ is 21% under measured ones, and DD-PBE0's and HISS's are 8 to 9% over.", "cell": {"atoms": "In48 Ga12 Zn12 O102", "side_Å": 13.24, "film's_density_g/cm³": 6.37}, "site": "cell 7, site 106 (In3), an O that was chosen at random, apart from its cell's others", "that_O_in_the_perfect_film": {"its_metals_(and_how_many_O_each_has)": "In at 2.08 Å (5 O), In at 2.12 Å (6 O), In at 2.13 Å (6 O)", "Bader_charge_e": -1.28, "electron's_potential_energy_over_the_mean_at_O_eV": 0.57, "atoms_within_3.5_Å_xyz": "O 0.00 0.00 0.00; In 1.16 1.26 1.18; In -0.01 -1.44 -1.56; In -1.79 0.71 0.92; O -0.67 2.32 1.85; O -1.96 -1.19 2.02; O 1.55 2.65 -0.34; O -1.53 -0.36 -2.76; O -3.19 -0.25 -0.30; O -1.20 -3.00 -0.50; O 0.57 -0.37 3.25; O 3.08 0.34 1.27; O 1.59 -1.02 -2.91"}, "cell's_gap_eV": {"r²SCAN": 1.05, "HSE06": 2.12, "DD-PBE0": 2.87, "HISS": 3.0, "HSE06, relaxed": 2.22}, "calculated_static_permittivity_in_the_correction": 14.0, "charges": [{"charge": "+2", "starting_structures": "28, of which 1 went to another place or bonding", "film's_change": {"furthest_move": "O by 1.48 Å", "move_over_0.5_Å": "8 O, 3 In and 2 Zn", "bonds_broken": "5 In–O and 1 Zn–O", "bonds_made": "6 In–O, 1 Ga–O and 1 Zn–O"}, "atoms_within_3.5_Å_xyz": "O -1.34 -1.22 1.38; In 1.21 1.34 1.46; In -1.92 0.79 1.14; O 0.65 -0.03 -2.67; In -0.18 -1.84 -2.16; O 1.40 2.48 -0.28; O -0.64 2.21 2.03; O 0.71 -0.29 3.06; O -3.14 -0.10 -0.32; O 3.07 0.34 1.34; O -2.18 2.60 0.04", "formation_energy_eV": {"r²SCAN": 2.34, "HSE06": 2.66, "DD-PBE0": 3.36, "HISS": 3.96, "HSE06, relaxed": 2.76}, "of_which_the_images'_correction_in_r²SCAN_eV": 0.38}, {"charge": "+1", "starting_structures": "6, of which 5 gave electrons to the conduction band", "trapped_electrons": {"of_the_highest_filled_level": "In with 5 O has 15% (and gains 0.37 e), In with 5 O has 12% (and gains 0.21 e)", "closest_of_those_metals": "In–In at 2.83 Å, against 3.01 in the perfect film"}, "film's_change": {"furthest_move": "Ga by 1.13 Å", "move_over_0.5_Å": "1 Ga, 9 O and 4 In", "bonds_broken": "4 In–O, 2 Ga–O and 1 Zn–O", "bonds_made": "7 In–O and 1 Ga–O"}, "trapped_electrons'_Kohn–Sham_level_eV": {"r²SCAN": -0.19, "HSE06": -0.55, "DD-PBE0": -1.21, "HISS": -0.97, "HSE06, relaxed": -0.77}, "formation_energy_eV": {"r²SCAN": 3.5, "HSE06": 3.61, "DD-PBE0": 3.97, "HISS": 4.42, "HSE06, relaxed": 3.64}, "of_which_the_images'_correction_in_r²SCAN_eV": 0.08}, {"charge": "0", "starting_structures": "28, of which 1 gave electrons to the conduction band", "trapped_electrons": {"of_the_highest_filled_level": "In with 3 O has 15% (and gains 0.79 e), In with 4 O has 9% (and gains 0.46 e)", "closest_of_those_metals": "In–In at 2.66 Å, against 3.01 in the perfect film"}, "film's_change": {"furthest_move": "O by 1.30 Å", "move_over_0.5_Å": "10 O, 1 Ga and 4 In", "bonds_broken": "6 In–O, 2 Ga–O and 1 Zn–O", "bonds_made": "6 In–O and 1 Ga–O"}, "atoms_within_3.5_Å_xyz": "In -1.14 0.16 0.91; In 1.05 1.62 1.19; O -2.72 -0.30 -0.40; In 0.04 -1.96 -1.98; O -1.76 -1.56 1.89; O 1.63 2.84 -0.34; O 3.01 0.44 1.32; O 0.48 -0.46 3.32; O -0.49 2.43 -2.46", "trapped_electrons'_Kohn–Sham_level_eV": {"r²SCAN": -1.01, "HSE06": -1.73, "DD-PBE0": -2.45, "HISS": -2.4, "HSE06, relaxed": -1.54}, "formation_energy_eV": {"r²SCAN": 3.19, "HSE06": 3.08, "DD-PBE0": 3.11, "HISS": 3.53, "HSE06, relaxed": 3.08}}], "level_(+2/0)_from_the_conduction_edge_eV": {"r²SCAN": 0.42, "HSE06": 0.21, "DD-PBE0": -0.12, "HISS": -0.22, "HSE06, relaxed": 0.16}, "stable_charge_at_the_conduction_edge,_before_any_hop": {"r²SCAN": "+2", "HSE06": "+2", "DD-PBE0": "0", "HISS": "0", "HSE06, relaxed": "+2"}, "those_methods_agree_on_it": false, "levels_with_every_charge_at_the_chosen_site_eV": {"(+2/+1)": {"r²SCAN": 1.16, "HSE06": 0.95, "DD-PBE0": 0.62, "HISS": 0.45, "HSE06, relaxed": 0.88}, "(+1/0)": {"r²SCAN": -0.31, "HSE06": -0.52, "DD-PBE0": -0.87, "HISS": -0.89, "HSE06, relaxed": -0.56}}, "correlation_energy_U_there,_the_second_electron's_level_less_the_first's_eV": {"r²SCAN": -1.47, "HSE06": -1.47, "DD-PBE0": -1.48, "HISS": -1.34, "HSE06, relaxed": -1.44}, "repeats": [{"method": "Exact exchange with RPA correlation in our DFT code, on r²SCAN's orbitals, with a screening cutoff of 200 eV and at the same k-point and structures. The program warns of so coarse a mesh, but in one InGaZnO₄ cell a 2×2×2 one moved a level and two barriers by under 0.01 eV (about 1% of a barrier). The gap and the edge are G₀W₀'s, on r²SCAN, with a 2×2×2 mesh and a screening cutoff of 100 eV, and the images' correction is r²SCAN's.", "cell's_gap_eV": 2.48, "level_(+2/0)_from_the_conduction_edge_eV": -0.11}], "notes": ["At charge +2, the film doesn't go back once the defect is undone, but in r²SCAN stays 0.08 eV over where it began.", "At charge +1, in r²SCAN and HSE06, the highest filled level lies over the conduction edge or within 0.6 eV of it, so in a larger cell the band may take its electrons.", "At charge 0, the film doesn't go back once the defect is undone, but in r²SCAN stays 0.25 eV over where it began."], "note_on_the_runs": "A run of rough relaxations has up to four, with the time of all and the steps of the longest.", "run_times": ["rough r²SCAN relaxations of a search, in our DFT code, 38 runs (173 to 174 atoms): 58 to 727 s each on 8 vCPUs (AMD EPYC).", "relaxations with a learned potential, and not DFT, 2 runs (173 atoms): 7 to 8 s each on one shared H100.", "r²SCAN relaxation and single point, in our DFT code, 5 runs (173 to 174 atoms): 275 to 621 s each on 8 vCPUs (AMD EPYC).", "single points in HSE06, DD-PBE0, HISS, with the search for lower states, in our DFT code, 4 runs (173 to 174 atoms): 43 to 179 s each on one H200.", "HSE06 relaxation and single point, in our DFT code, 4 runs (173 to 174 atoms): 21 to 74 s each on one H200.", "rough r²SCAN relaxations of a search, in our DFT code, 4 runs (173 atoms): 294 to 558 s each on 4 vCPUs (AMD EPYC, Intel Xeon).", "the molecule O₂ in each method, in our DFT code (2 atoms): 58 s on one H200.", "r²SCAN force constants by finite differences, in our DFT code (174 atoms): 292 s on 8 vCPUs (AMD EPYC).", "single point with r²SCAN, then GW, in our DFT code (174 atoms): 49 s on one H200.", "single point with r²SCAN, then the RPA, in our DFT code, 2 runs (173 atoms): 103 to 107 s each on one H200.", "rough r²SCAN relaxations of a search, in our DFT code (174 atoms): 11 s on one H200.", "r²SCAN relaxation and single point, in our DFT code (174 atoms): 15 s on one H200.", "single points in r²SCAN, HSE06, DD-PBE0, HISS, with the search for lower states, in our DFT code (174 atoms): 137 s on one H200.", "single points in HSE06, with the search for lower states, in our DFT code (174 atoms): 41 s on one H200."]}